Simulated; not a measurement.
{"formula": "AlVO4", "space_group": "I-4", "property": "point defect", "of": {"defect": "Si on V's site"}, "method": {"name": "r²SCAN supercell at one k-point, searched from several starting structures in PBEsol, relaxed in VASP, given its energies by single points in our DFT code, corrected for its size, and set against HSE06's band edges", "program": "VASP 6.6.1 for the supercells' structures, with our DFT code for their energies, our DFT code for the band edges and the permittivity, and pydefect 0.10.1 for the correction", "known_error": "Twenty-four acceptors' levels were 0.26 eV from measured ones on average, and mostly too deep, and localised holes were up to 0.8 eV too deep; formation energies were 0.5 eV off for Schottky and Frenkel pairs, nearly all in halides, and a like calculation of neutral oxygen vacancies was 0.8 eV off. All those tests but the oxygen vacancies' had VASP's energies for the supercells, and not our DFT code's. The cells weren't relaxed again in our DFT code, which would usually change the energies only slightly. A capture's relaxation and emission peak are more sensitive to that."}, "notes": ["Charges from +1 to −1 were calculated, in a supercell of 48 atoms whose images lie 11.1 Å apart. There, at one mean-value k-point, away from Γ, VASP relaxed ten defect structures with PBEsol, and then, with r²SCAN, the best at each charge that the defect held. A relaxation stops, often at its first step in the second functional, once it is predicted to gain under 4 meV more in the first or 8 meV in the second, and that gain is counted. One that runs out of steps may have up to 50 meV left. The size correction (after Kumagai and Oba) uses a static permittivity of 4.4 to 4.5 by axis.", "Only the nearest neighbours are listed, so longer bonds may be left out. In such a compound of V, HSE06's gap may be too wide as well as too narrow, and the levels' depths err with it. The edges' error also passes into the formation energies of charged states, and of those with a shallow or localised carrier.", "The remaining notes are on the crystal's structure and ground state.", "In our tests on thirteen oxides of pentavalent V, the gap in r²SCAN was from 13% narrower than the measured one to 30% wider, and more often wider."], "caution": "Some of these results are doubtful; see the notes after them.", "values": {"host_band_gap_eV": 5.02, "stable_charges": [0, -1], "further_charges_may_be_stable": true, "transition_levels": [{"charges": "0/-1", "above_valence_band_eV": 2.4, "below_conduction_band_eV": 2.62, "kind": "hole localised at the defect"}], "formation_energy_with_fermi_level_at_valence_band_top_eV": {"0": 1.69, "-1": 4.08}, "formation_energy_with_fermi_level_in_mid_gap_eV": 1.57, "growth_for_these_energies": {"favours_the_defect": "most", "chemical_potentials_from_elements_at_0_K_eV": {"Si": -6.91, "V": -5.92}, "in_equilibrium_with": ["the phases into which the crystal would decompose, in its place", "O₂ gas at 1000 K and 1 bar", "solid Al₂O₃ from the Materials Project", "solid V₂O₅ from our own calculations", "solid Al₂SiO₅ from the Materials Project"]}, "unpaired_electrons": {"0": 1, "-1": 0}, "capture_of_a_carrier": {"charge_before": 0, "captures": "electron", "zero_phonon_line_eV": 2.62, "relaxation_energy_eV": 0.95, "mean_phonon_energy_meV": 94, "huang_rhys_factor": null, "classical_barrier_to_nonradiative_capture_eV": 0.73, "emission_peak_if_radiative_eV": 1.67, "emission_width_at_300_K_eV": 0.72}}, "structure": {"cell": {"a": 5.547, "c": 7.937}, "sites": [["Al", "2a", 0, 0, 0], ["V", "2c", 0, 0.5, 0.25], ["O", "8g", 0.0438, 0.2536, 0.1267]], "relaxed_in": "r²SCAN", "starting_structure": "a calculated one from the Open Quantum Materials Database"}, "ground_state": {"method": "r²SCAN", "program": "our DFT code", "energy_above_hull_meV_per_atom": 40, "magnetic_order": "none"}, "notes_on_the_results": {"notes": ["Aligned by the mean electrostatic potential, HSE06's valence-band top lies 0.74 eV below r²SCAN's, and its conduction-band bottom 0.50 eV above r²SCAN's, whose gap is 3.78 eV with the supercell's settings. Unless it is said below, a deep level stays put while those edges move, so its depth changes by that edge's shift.", "The formation energies and levels are from single points in our DFT code with r²SCAN, at the same k-point, on the structures that VASP relaxed: the perfect cell's and the defect's at charges of +1, 0 and −1, and also as the trapped hole distorts it. The elements' energies are our DFT code's too, as the chemical potentials are. The structures, the spins, the orbitals that decide which states count and the relaxation that follows a capture are VASP's. So are r²SCAN's own gap and band edges above, and the energy by which the perfect crystal traps a carrier, which therefore compares only roughly with the energies here.", "At the level (0/−1) the hole is localised on a pair of O that were 2.64 Å apart. Its energy is taken from the orbital that it empties, in the distorted cell with that orbital filled, since r²SCAN would spread it out, and moves with the valence-band top from r²SCAN to HSE06. It isn't known whether the defect can turn positive, since no starting structure put a second hole into the first one's distortion.", "At a charge of −1, it has 4 O at 1.62 Å, where V had 4 O at 1.70 Å. At a charge of 0 the defect has the localised hole. It is shared by two O, which close from 2.64 to 2.50 Å and hold 58% and 29% of its orbital.", "These energies put the crystal 6 meV per atom above its competing phases of other formulas, which is within the functional's error, so it is taken as level with them, which narrows the chemical potentials' range or fixes them.", "At a charge of 0 the defect can capture an electron from the conduction-band bottom, which frees 2.62 eV. The atoms then move, by 3.1 amu^½ Å in mass-weighted distance, and give 0.95 eV to phonons, so the emission peaks at 1.67 eV. Of that relaxation, 0.39 eV is the correction for the cell's size, mostly for the ions' polarisation beyond it. The motion and its forces are only those within the cell. By the forces that set off that motion, the phonons' mean energy is 94 meV, and so the Huang–Rhys factor is 10. That makes the band 0.70 eV wide at half its height in the cold, and 0.72 eV at 300 K. The two states' parabolas cross 0.73 eV up, which is the classical barrier to capture without light. Any error in HSE06's gap passes into these energies. Stiff modes rule the phonons' mean energy, and far softer ones the atoms' motion, so that Huang–Rhys factor can't be trusted. The electron is taken from its band's edge, though by this method it first traps itself in this crystal, by 0.87 eV, which would lower the zero-phonon line by as much. In our tests in GaN, this method's emission peaks were 0.15 to 0.9 eV too low.", "These further numbers aren't settled. A state at a charge of +1 isn't counted, since this method can't put a further, loosely held hole on the same footing as the trapped first one. If it is counted, then by r²SCAN's own states, at +1, 0 and −1, without the trapped one, (+1/0) lies 0.59 eV above the valence-band top.", "By this method a hole also traps itself in the perfect crystal, by 0.49 eV, so no more than the rest of its depth binds it to the defect.", "O₂ is taken as no richer than at 1000 K and 1 bar, and all else is at 0 K. With the Fermi level less than 0.94 eV below the conduction-band bottom its energy is below zero, so it would form until it had pushed the Fermi level back.", "The remaining notes are on the crystal's structure and ground state.", "The crystal's relaxation moved far from the starting structure.", "The crystal lies 40 meV per atom above another structure of this formula, one from the Materials Project in space group P-1."]}, "run_times": {"this_property": ["Our DFT code, r²SCAN single point (6 atoms, 4×4×4 k-mesh): 5 s on 4 vCPUs (AMD EPYC).", "Our DFT code, HSE06 single point with band energies (6 atoms, 4×4×4 k-mesh, bands at 1 k-point): 13 s on 16 vCPUs (AMD EPYC).", "Our DFT code, r²SCAN single point with band energies (6 atoms, 6×6×6 k-mesh, bands at 4 k-points): 6 s on 4 vCPUs (AMD EPYC).", "Our DFT code, r²SCAN DFPT Γ-point phonons, permittivity and Born charges with their ground state (6 atoms, 4×4×4 k-mesh, further k-points of its own for the field's response): 20 s on 4 vCPUs (AMD EPYC).", "pydefect, finite-size charge corrections, 17 runs: 2 to 5 s each on 4 vCPUs (AMD EPYC), summing to 42 s.", "Our DFT code, r²SCAN single point, 5 runs (48 atoms, 1 k-point): from 12 s to 89 s (spin-polarised, charged cell) on 4 vCPUs (Intel Xeon), summing to 3.9 min.", "Our DFT code, r²SCAN single point with band energies (6 atoms, 6×6×6 k-mesh, bands at 18 k-points): 17 s on 4 vCPUs (Intel Xeon).", "Its runs, timed or not, include those on the perfect crystal, and any on an element, but not those behind its hull of competing phases."]}}